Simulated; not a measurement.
{"formula": "CaY2Te4", "space_group": "P2/m", "property": "infrared spectrum", "method": {"name": "r²SCAN+rVV10, from the harmonic vibrations at Γ and the Born charges, with the response to a field in r²SCAN", "program": "dft", "known_error": "In our tests of r²SCAN on 200 measured infrared and Raman lines of 41 crystals, half of the frequencies were within 1.6% and nine in ten within 7%, soft ones worst, but no intensity was compared with a measurement."}, "notes": ["By symmetry, the optical modes are 4Ag + 2Bg, seen in Raman spectra alone; and 4Au + 8Bu, seen in infrared spectra alone.", "Only a few kinds of bond are examined in naming a mode's motion, so it may also stretch others.", "The lines are at their harmonic, transverse frequencies. Stability away from Γ wasn't calculated. Intensities are areas, averaged over directions and for a mole of the formula as it's written. A relative one has the largest as 100, and is null where symmetry forbids the line. Brackets give the direction of the field that is absorbed. Only the main shares of the kinetic energy are given.", "The values leave out spin–orbit coupling.", "The remaining notes are on the crystal's structure and ground state.", "Without spin–orbit coupling, a narrow gap in r²SCAN+rVV10 of a compound of Sb, Te, Hg or Tl can be too wide as well as too narrow.", "With spin–orbit coupling a gap in r²SCAN+rVV10 is usually too narrow, so it needn't be nearer the real one than the gap without."], "caution": "Some of these results are doubtful; see the notes after them.", "structure": {"cell": {"a": 7.498, "b": 4.386, "c": 7.654, "beta": 108.14}, "sites": [["Ca", "1a", 0, 0, 0], ["Y", "1f", 0, 0.5, 0.5], ["Y", "1g", 0.5, 0, 0.5], ["Te", "2m", 0.2474, 0, 0.7409], ["Te", "2n", 0.2597, 0.5, 0.2526]], "relaxed_in": "r²SCAN+rVV10", "starting_structure": "a calculated one from the Materials Project"}, "values": {"infrared_active_lines": 12, "strongest_line_cm-1": 172, "its_intensity_km_per_mol": 434, "total_intensity_km_per_mol": 2062, "highest_polar_longitudinal_frequency_cm-1": 220, "lines": [{"frequency_cm-1": 55, "symmetry": "Bu (⊥ b)", "relative_intensity": 0, "raman_active": false, "kinetic_energy": "Te 69%, Y 25%"}, {"frequency_cm-1": 59, "symmetry": "Au (∥ b)", "relative_intensity": 2, "raman_active": false, "kinetic_energy": "Te 71%, Y 23%"}, {"frequency_cm-1": 76, "symmetry": "Bu (⊥ b)", "relative_intensity": 4, "raman_active": false, "kinetic_energy": "Te 68%, Y 25%"}, {"frequency_cm-1": 87, "symmetry": "Bg", "relative_intensity": null, "raman_active": true, "kinetic_energy": "Te 100%"}, {"frequency_cm-1": 89, "symmetry": "Ag", "relative_intensity": null, "raman_active": true, "kinetic_energy": "Te 100%"}, {"frequency_cm-1": 105, "symmetry": "Bg", "relative_intensity": null, "raman_active": true, "kinetic_energy": "Te 100%"}, {"frequency_cm-1": 109, "symmetry": "Ag", "relative_intensity": null, "raman_active": true, "kinetic_energy": "Te 100%"}, {"frequency_cm-1": 112, "symmetry": "Ag", "relative_intensity": null, "raman_active": true, "kinetic_energy": "Te 100%"}, {"frequency_cm-1": 121, "symmetry": "Au (∥ b)", "relative_intensity": 20, "raman_active": false, "kinetic_energy": "Y 68%, Ca 22%", "motion": "stretches Y–Te"}, {"frequency_cm-1": 129, "symmetry": "Bu (⊥ b)", "relative_intensity": 89, "raman_active": false, "kinetic_energy": "Y 71%, Te 20%", "motion": "stretches Y–Te"}, {"frequency_cm-1": 131, "symmetry": "Au (∥ b)", "relative_intensity": 71, "raman_active": false, "kinetic_energy": "Y 77%, Te 23%", "motion": "stretches Y–Te"}, {"frequency_cm-1": 136, "symmetry": "Bu (⊥ b)", "relative_intensity": 19, "raman_active": false, "kinetic_energy": "Y 67%, Te 25%", "motion": "stretches Y–Te"}, {"frequency_cm-1": 137, "symmetry": "Ag", "relative_intensity": null, "raman_active": true, "kinetic_energy": "Te 100%"}, {"frequency_cm-1": 158, "symmetry": "Bu (⊥ b)", "relative_intensity": 80, "raman_active": false, "kinetic_energy": "Ca 39%, Te 31%, Y 30%", "motion": "stretches Ca–Te and Y–Te"}, {"frequency_cm-1": 159, "symmetry": "Au (∥ b)", "relative_intensity": 75, "raman_active": false, "kinetic_energy": "Ca 67%, Te 26%", "motion": "stretches Ca–Te"}, {"frequency_cm-1": 172, "symmetry": "Bu (⊥ b)", "relative_intensity": 100, "raman_active": false, "kinetic_energy": "Ca 39%, Te 35%, Y 25%", "motion": "stretches Ca–Te and Y–Te"}, {"frequency_cm-1": 200, "symmetry": "Bu (⊥ b)", "relative_intensity": 11, "raman_active": false, "kinetic_energy": "Y 60%, Ca 33%", "motion": "stretches Y–Te"}, {"frequency_cm-1": 205, "symmetry": "Bu (⊥ b)", "relative_intensity": 3, "raman_active": false, "kinetic_energy": "Y 48%, Ca 46%"}]}, "ground_state": {"method": "r²SCAN+rVV10", "program": "dft", "energy_above_hull_meV_per_atom": 13, "magnetic_order": "none"}, "notes_on_the_results": {"notes": ["The second strongest line, at 129 cm⁻¹, is 89% as strong as the strongest, so a small error could make them change places.", "The Born charges, as means over directions and each element's atoms, are 2.72 for Ca, 3.53 for Y and −2.45 for Te. A line's dipole needn't follow from the mean Born charges, since their principal values run from 2.21 to 3.65 for Ca, from 1.93 to 5.09 for Y and from −3.40 to −1.52 for Te."]}, "run_times": {"this_property": ["r²SCAN+rVV10 finite-difference Γ-point phonons with their ground state (7 atoms, 96 k-points): 2.2 min on 4 vCPUs (Intel Xeon 6975P-C).", "r²SCAN DFPT permittivity and Born charges with their ground state (7 atoms, 96 k-points, 432-point k-mesh for the density and further k-points of its own for the field's response): 53 s on 16 vCPUs (AMD EPYC).", "Together these used 23 vCPU-minutes."]}}